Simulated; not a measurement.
{"formula": "Rb4PaU3S12", "space_group": "Im-3m", "property": "magnetic ground state among collinear orders", "method": {"name": "r²SCAN+rVV10", "program": "dft", "known_error": "On compounds of Ce, Yb and the actinides in our tests, it told rightly whether a magnet has a net moment or is an antiferromagnet in 29 of 41, and gave moments to 30 of 43 that have no magnetic order. Its competing phases and elements may have used any of our builds. Put on one zero, their energies agreed within 0.13 meV per atom in nine of ten, but about one magnetic run in fifty ended in another state."}, "notes": ["The moments are spins alone, and a site's is that within a sphere whose radius is about 0.4 of its atom's shortest bond.", "A label such as S2 counts that element's sites, in the structure's order.", "The values with spin–orbit coupling rest on a further run, with no atom moved and the spins started along c. All the others leave it out. A small change in an actinide's spin doesn't show that the coupling matters little.", "Few compounds of Pa have been made, so a missing competing phase is likelier than usual.", "A partly filled 5f shell has several states in r²SCAN, and a calculation can end in one that is up to 0.1 eV per atom above the lowest, with another gap and another ranking of the magnetic orders.", "The moments on uranium are the spins alone, without the orbital moment, which opposes the spin and is usually as large or larger. The real moments on uranium, and their order, may be quite different, or they may vanish.", "r²SCAN puts the filled 5f levels of uranium too high and the empty ones too low, so the real gap may be much wider than r²SCAN's.", "The ground state's band edges weren't searched for again with spin–orbit coupling, so its gap with that may be too wide. The ground state's two gaps alone don't show whether spin–orbit coupling has inverted the bands.", "With spin–orbit coupling a gap in r²SCAN+rVV10 is usually too narrow, unless the bands are inverted, so it needn't be nearer the real one than the gap without."], "caution": "Some of these results are doubtful; see the notes after them.", "structure": {"cell": {"a": 10.399}, "sites": [["Rb", "8c", 0.25, 0.25, 0.25], ["Pa", "2a", 0, 0, 0], ["U", "6b", 0, 0.5, 0.5], ["S", "12d", 0.25, 0, 0.5], ["S", "12e", 0.2511, 0, 0]], "relaxed_in": "r²SCAN+rVV10", "starting_structure": "a calculated one from the Alexandria database"}, "values": {"magnetic_order": "antiferromagnetic", "kind_of_order_is_decided_in_this_method": false, "net_moment_μB_per_formula_unit": 0.0, "site_moments_μB": {"Pa": [0.04, -0.04], "U": [1.19, -1.19], "S2": [0.04, -0.04]}, "with_spin_orbit": {"sizes_of_spin_moments_μB": {"U": 1.09}}, "without_it_on_the_same_k_points": {"sizes_of_spin_moments_μB": {"U": 1.19}}, "list_of_orders_from_another_structure_or_filling": [{"order": "the ground state's order (spins opposed in all of the U–U pairs at 5.20 Å)", "energy_meV_per_magnetic_atom": -262}, {"order": "spins opposed in 2/3 of the U–U pairs at 5.20 Å", "energy_meV_per_magnetic_atom": -256}, {"order": "spins opposed in 1/3 of the U–U pairs at 5.20 Å", "energy_meV_per_magnetic_atom": -250}, {"order": "parallel spins", "energy_meV_per_magnetic_atom": 0}]}, "ground_state": {"method": "r²SCAN+rVV10", "program": "dft", "energy_above_hull_meV_per_atom": 1}, "notes_on_the_results": {"notes": ["By their coarse meshes of k-points, the list's energies can be several meV off.", "The runs in the list of orders had another structure, spin state or filling of the orbitals than the ground state, so their energies don't measure the coupling of its spins.", "Spins are opposed in all of the U–U pairs at 5.20 Å and in none at 7.35 Å. The spins form alternating (111) layers, 3.0 Å apart. The pairs that S bridges at over 140° are U–S–U at 5.20 Å (180°), all opposed.", "This is the lowest state found from five collinear starts. The list's distances and energies, per U, are from rougher runs with fewer k-points, on the structure relaxed from parallel spins. With the full k-points, and relaxed only where that promised a gain, this state lies 263 meV per U below parallel spins. Relaxing this order promised next to no gain, so its structure is the one to which the parallel start relaxed. The list leaves out the state without moments, which lies at +436. In the list, the state at 0 is a metal.", "Its orders lie further apart than couplings of spins could put them, mostly by their fillings of the 5f orbitals, so the order is in doubt."]}}